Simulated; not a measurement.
{"step": "Al(CH3)2F* → Al(CH3)F* + CH3*", "face": "Rh(111)", "about": "Part of a network of reactions for the thermal atomic layer deposition of Rh on itself. The slab was cut from the crystal at rev-vdW-DF2's lattice (a = 3.811 Å), and is 6.6 Å thick, with its lowest 50% of atoms held. In rev-vdW-DF2's tests of this slab with Cl, CO and an adatom, a finer k-mesh than the energies' moved an energy of adsorption by up to 0.01 eV (0.6%), a wider cell (where the site was the same) by 0.04 eV (2.1%), and more held layers by 0.06 eV (3.0%), where the percentages are of those energies' mean size. The clean slab has no moment in rev-vdW-DF2, but r²SCAN+rVV10 has a magnetic state that is 3 meV an atom lower, which isn't used.", "method": "Plane-wave PAW DFT in our DFT code. rev-vdW-DF2 made the structures and vibrations, from starts that learned potentials proposed, and r²SCAN+rVV10, optB88-vdW and RPBE are single points on those structures. optB88-vdW is close kin to rev-vdW-DF2, so their agreement shows little, and RPBE has no dispersion, so it binds large fragments too weakly. A star marks what is adsorbed. Each fragment is alone in its cell on a clean face, where a film that grows is crowded and rough. Energies are electronic, with no zero-point energy unless they say so. The slab is Rh64, with its lowest 32 atoms held, in a cell of 1.01 nm² by 22.5 Å, with a dipole correction. Its k-mesh is 2×2 shifted for structures and 3×3 shifted for energies, which are extrapolated from a Gaussian smearing of 0.2 eV. Each energy had a search for lower electronic states. rev-vdW-DF2's also tested for a magnet, and the other methods have spin only where it found one. Wavenumbers are with the slab held still, so by the reduced mass the stretch of a bond to one of its atoms is too low, by up to about half where that atom is much the lighter. Reactants and products are each at their lowest found, and apart, from runs that aren't among those timed here. Free molecules and solids were relaxed in rev-vdW-DF2 too, in cells and meshes of their own, and each method has one cutoff for them and the slab. Atoms count as bonded within 1.22 times the sum of their covalent radii plus 0.1 Å, and hollows of different stacking aren't told apart.", "search": "The learned potential PET-MAD began 18 scans and 40 guesses with the bonds half made, and refined the lowest, which it also tried at 24 other places. Another learned potential climbed from 32 copies of the lowest tops. DFT tried 3 of the lowest paths, and a lower one may exist. Moves between sites and conformers are taken to be faster than the step. One calculator jumped between all these structures, which is the likely cause of any warning on its trajectory's energy.", "known_errors": ["Against 15 barriers of small molecules on Ru, Rh, Ir and NiAl, derived from measurements (three are those of functionals that match molecular beams, one of them RPBE), the mean absolute error was 0.41 eV (46% of the mean size) in rev-vdW-DF2, 0.50 (55%) in r²SCAN+rVV10, 0.35 (39%) in optB88-vdW and 0.16 (18%) in RPBE. On average rev-vdW-DF2 put the 7 from the gas 0.56 eV (77%) too low, the 5 splittings on the surface 0.29 eV (31%) too low and the 3 recombinations 0.28 eV (22%) too high. In rev-vdW-DF2, 29 differences between them of over 0.2 eV (0.87 on average) were 58% off, and 86% had the right sign. So rev-vdW-DF2 missed our pass mark (0.2 eV and 25%, with differences under 50% off and 85% right in sign). RPBE met it. Trends between faces are barely tested. No measured case had a halogen, a precursor or a large ligand, or was on Mo or a silicide.", "In all 26 whole reactions that were checked against tabulated enthalpies (of metal halides, carbonyls and RuO₄), all four methods put the way from the gaseous precursor to the film too far uphill, by a mean 1.6 to 1.9 eV a molecule (47% to 57% of the mean size). Their spread doesn't show this error, and how it's shared among the steps is unknown.", "A random 162 steps were searched again on PET-MAD alone, about three times as hard and from another seed. In rev-vdW-DF2 its top was over 0.1 eV lower (about 14% of a typical barrier) in 24, and that much higher in 11. Only 10 of the lower ones were converged saddles that lead to the products, and those were at most 0.5 eV lower.", "As a test of the program alone, VASP made r²SCAN+rVV10 single points on the same structures for 1099 steps of smaller fragments without spin. Its barriers differed from our DFT code's by a mean 0.004 eV (0.6% of their mean size), and by at most 0.03."], "outcome": "The top is a saddle that was converged on DFT's forces, with a negative curvature along its mode. DFT relaxations from its two sides gave the structures before and after it. Those could stop at 0.05 eV/Å, so either may be a shelf and no true minimum.", "top_above_the_reactants_eV": {"rev-vdW-DF2": 0.03, "r²SCAN+rVV10": 0.03, "optB88-vdW": 0.04, "RPBE": 0.06, "range": "0.03 eV, of values near zero (0.01 eV without RPBE)"}, "top_above_the_free_molecule_eV": {"rev-vdW-DF2": -1.92, "r²SCAN+rVV10": -2.39, "optB88-vdW": -1.84, "RPBE": -0.65, "range": "1.74 eV, 102% of their mean size (0.55 eV without RPBE)", "signs": "agree"}, "reaction_energy_eV": {"rev-vdW-DF2": -0.21, "r²SCAN+rVV10": -0.19, "optB88-vdW": -0.12, "RPBE": -0.1, "range": "0.11 eV, 71% of their mean size (0.09 eV without RPBE)", "signs": "agree"}, "rates": {"about": "By transition-state theory, at kT/h over the highest in free energy of the top and the two sides, with no tunnelling, diffusion or count of equivalent paths. Where two fragments meet, a constant is per site, and is to be multiplied by both coverages. The adsorbate's atoms vibrate harmonically on a rigid slab, with imaginary modes and those under 50 cm⁻¹ raised to that, which understates the entropy of what is loosely bound.", "°C": [200, 300, 400], "forward": {"rev-vdW-DF2_zero_point_change_to_the_top_eV": -0.01, "rev-vdW-DF2_prefactor_over_the_top_at_300_°C_per_s": "2.0e+12", "log10_rate_constant_per_s": {"rev-vdW-DF2": [12.2, 12.2, 12.2], "r²SCAN+rVV10": [12.1, 12.2, 12.2], "optB88-vdW": [12.0, 12.1, 12.1], "RPBE": [11.8, 11.9, 11.9], "range": [0.4, 0.3, 0.3], "range_without_RPBE": [0.2, 0.1, 0.1]}}, "backward": {"rev-vdW-DF2_zero_point_change_to_the_top_eV": 0.05, "rev-vdW-DF2_prefactor_over_the_top_at_300_°C_per_s": "5.7e+12", "log10_rate_constant_per_s": {"rev-vdW-DF2": [9.7, 10.3, 10.6], "r²SCAN+rVV10": [9.9, 10.4, 10.7], "optB88-vdW": [10.6, 11.0, 11.2], "RPBE": [10.5, 10.9, 11.2], "range": [0.9, 0.7, 0.6], "range_without_RPBE": [0.9, 0.7, 0.6]}}, "from_the_gas": {"about": "Of an ideal gas that is trapped at every collision, and then either leaves or takes this step, on 15 sites a nm².", "collisions_per_site_and_s_at_10_Pa": [9300.0, 8400.0, 7800.0], "log10_chance_per_collision": {"rev-vdW-DF2": [0.0, 0.0, 0.0], "r²SCAN+rVV10": [0.0, 0.0, 0.0], "optB88-vdW": [0.0, 0.0, 0.0], "RPBE": [0.0, -0.3, -0.7], "range": [0.0, 0.3, 0.7], "range_without_RPBE": [0.0, 0.0, 0.0]}}}, "in_rev-vdW-DF2": {"apart": {"Al(CH3)2F*": "Al to 3 Rh; C to 1 Rh (×2)", "Al(CH3)F*": "Al to 3 Rh; C to 1 Rh", "CH3*": "C to 3 Rh"}, "along_the_path": {"before": {"eV_against_the_top_on_the_structures_mesh": -0.01, "parting_Al1–C6_Å": 2.28, "bonded": "Al to 3 Rh; C to 1 Rh (×2)"}, "top": {"eV_against_the_top_on_the_structures_mesh": 0.0, "parting_Al1–C6_Å": 2.46, "bonded": "Al to 3 Rh; C to 1 Rh (×2)"}, "after": {"eV_against_the_top_on_the_structures_mesh": -0.07, "parting_Al1–C6_Å": 2.91, "bonded": "Al to 3 Rh; C to 1 Rh; C to 2 Rh; H to 1 Rh"}}, "at_the_top": {"bonds_to_the_slab_Å": {"Al1–Rh(s)": [2.43, 2.45, 2.47], "C2–Rh(s)": [2.18], "C6–Rh(s)": [2.15]}, "own_bonds_Å": {"Al1–C2": 2.28, "Al1–C6": 2.46, "Al1–F10": 1.67}, "bader_charge_e": 0.77, "bader_charges_e": {"Al1": 2.23, "C2": -0.41, "C6": -0.3, "F10": -0.87}, "work_function_eV": {"clean": 5.43, "with_it": 5.31}, "d_band_centre_of_the_bonded_atoms_when_clean_eV": -1.77, "largest_move_of_a_slab_atom_Å": 0.2, "wavenumbers_cm-1": "62i 12i 67 104 130 139 161 179 206 224 287 400 411 621 661 700 716 806 1199 1216 1353 1364 1370 1399 2737 2855 2895 2906 2996 3003", "structure_Å": "Al1 0.00 0.00 1.95; C2 -0.22 2.24 2.31; H3 -0.79 3.18 2.24; H4 -0.79 1.68 3.08; H5 0.77 2.47 2.72; C6 -2.32 -0.79 2.18; H7 -2.14 0.05 2.89; H8 -3.43 -0.79 2.09; H9 -2.04 -1.73 2.68; F10 0.40 -0.44 3.51; Rh(s) -0.13 1.73 0.19; Rh(s) 1.27 -0.70 0.00; Rh(s) -1.55 -0.69 0.18"}}, "notes": ["No barrier was sought between the gas and its adsorbed state."], "run_times": ["a search for a fragment's poses with the learned potential PET-MAD (74 atoms): 575 s on 16 vCPUs (AMD EPYC).", "a search for a step's saddles with the learned potential PET-MAD (74 atoms): 477 s on 16 vCPUs (AMD EPYC).", "rev-vdW-DF2 search for a saddle and its ends in our DFT code, with the learned potential PET-MAD choosing the steps, 2 runs (74 atoms): 332 to 658 s each on 16 vCPUs (AMD EPYC).", "rev-vdW-DF2 relaxation of a slab in our DFT code (64 atoms): 27 s on 16 vCPUs (AMD EPYC).", "rev-vdW-DF2 single point on a slab in our DFT code, with a search for lower electronic states, 3 runs (64 to 74 atoms): 21 to 525 s each on 16 vCPUs (AMD EPYC, Intel Xeon).", "r²SCAN+rVV10 single point on a slab in our DFT code, with a search for lower electronic states, 2 runs (64 to 74 atoms): 103 to 136 s each on 16 vCPUs (AMD EPYC).", "optB88-vdW single point on a slab in our DFT code, with a search for lower electronic states, 2 runs (64 to 74 atoms): 43 to 159 s each on 16 vCPUs (AMD EPYC, Intel Xeon).", "RPBE single point on a slab in our DFT code, with a search for lower electronic states, 2 runs (64 to 74 atoms): 26 to 70 s each on 16 vCPUs (AMD EPYC, Intel Xeon).", "searches for saddles and their ends with a learned potential, and not DFT (74 atoms): 25 s on one shared H100.", "rev-vdW-DF2 force constants of an adsorbate by finite differences in our DFT code, 2 runs (74 atoms): 371 to 555 s each on 16 vCPUs (AMD EPYC)."]}